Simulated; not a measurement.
{"formula": "BiNi2SnO6", "space_group": "R3", "property": "Mössbauer parameters", "of": {"nucleus": "119Sn"}, "method": {"name": "r²SCAN", "program": "dft", "known_error": "In our tests its isomer shifts missed 27 measured ones by 0.12 mm/s on average, and its splittings were typically a quarter off, and too large for tin(II)."}, "notes": ["The parameters are for atoms at rest. Velocities are for the γ ray of 23.87 keV. They are calculated without the U, on the structure and in the magnetic order that r²SCAN+U gave. The splitting has the sign of eQVzz, for the excited level's tabulated quadrupole moment Q of −132 mb (Stone, IAEA, INDC(NDS)-0833, 2021).", "The hyperfine field rests on the calculated magnetic order, leaves out its orbital and dipolar parts, and isn't given as a value. At Sb in Pd₂MnSb it was 15% too large (Phys. Rev. C 13, OSTI 7362589).", "The isomer shift is against CaSnO₃ or SnO₂, from the density at the nucleus by a straight line that is fitted to the measured shifts of 27 sites. How well it ranks similar crystals hasn't been tested.", "Spin–orbit coupling is left out, which can move the gradients at and beside Bi and Sn. In our tests it moved some heavy elements' by next to nothing, and Bi's in Bi₂Se₃ by over half.", "The gradients are those of the magnetic state, whose order, uneven filling of the orbitals or slight distortion can give a site a gradient or an asymmetry that the structure's symmetry forbids.", "The remaining notes are on the crystal's structure and ground state.", "In our tests on oxides of divalent Mn or Ni, the gap in r²SCAN with a U was mostly too narrow, by up to 1.8 eV.", "r²SCAN+U can choose the wrong magnetic order, or give one to a crystal that really has none."], "caution": "The crystal's structure or ground state is in some doubt; see the notes after the results.", "structure": {"cell": {"a": 5.344, "c": 14.21}, "sites": [["Bi", "3a", 0, 0, 0], ["Ni", "3a", 0, 0, 0.2099], ["Ni", "3a", 0, 0, 0.7147], ["Sn", "3a", 0, 0, 0.5077], ["O", "9b", 0.0272, 0.3552, 0.7819], ["O", "9b", 0.0644, 0.703, 0.2778]], "relaxed_in": "r²SCAN+U (U = 2.4 eV on Ni)", "starting_structure": "a calculated one from the Alexandria database"}, "values": {"sites": {"Sn": {"isomer_shift_mm_per_s": 0.34, "quadrupole_splitting_mm_per_s": -0.32, "Vzz_1e21_V_per_m2": 3.92, "asymmetry": 0, "Vzz_axis": "along c", "contact_hyperfine_field_T": null}}}, "ground_state": {"method": "r²SCAN+U", "program": "dft", "energy_above_hull_meV_per_atom": 66, "magnetic_order": "antiferromagnetic"}, "notes_on_the_results": {"notes": ["At Sn the calculation gives a contact hyperfine field of size 0.8 T.", "By Löwdin's projections, Sn's valence shell holds 0.88 s and 1.50 p electrons, of which the p orbital along the axis of Vzz holds 0.50 electrons, and the two across it 0.50 each on average. These counts move charge from anions to cations, so they compare only between sites with like neighbours, and to about 0.03 electron. In our tests an imbalance of under 0.2 electron followed the gradient poorly. In a few test crystals an s electron was worth about +3.6 mm/s of shift, and a p electron −0.4.", "The remaining notes are on the crystal's structure and ground state.", "The electrons with a U may settle in several states, and this is the lowest that a search found in this cell."]}, "run_times": {"this_property": ["r²SCAN single point (20 atoms, 49 k-points, spin-polarised): 39 s on 4 vCPUs (AMD EPYC).", "r²SCAN single point, 3 runs (20 atoms, spin-polarised): from 38 s (196 k-points) to 93 s (400 k-points) on 16 vCPUs (AMD EPYC), summing to 3.5 min.", "r²SCAN single point with electric field gradients, 2 runs (20 atoms, spin-polarised): 76 s (400 k-points) and 2.0 min (864 k-points) on 16 vCPUs (AMD EPYC).", "Together these used 1.9 vCPU-hours."]}}